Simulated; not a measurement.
{"material": "amorphous SiO₂/largely crystalline HfO₂ with an oxide layer of 50% Ca and 50% Ce, at 10.9×10¹⁴ cations/cm²", "family": "thinner and thicker dipole layers between amorphous silica and largely crystalline hafnia", "design": {"dopant": "Ca", "codopant": "Ce", "share": 50, "cations": 12}, "added_cations_1e14_per_cm2": {"Ca": 5.44, "Ce": 5.44}, "method": "Learned potentials made this structure. NEP89 quenched the two films, and PET-MAD relaxed them, and then, with every mass set to 25 u, melted the middle of the stack at 5000 K, held it at 3200 K for 4.5 ps, cooled it to 1400 K in 9 ps and then to 100 K, and relaxed it. r²SCAN at 500 eV (PAW, Γ point, dipole correction) then relaxed it for up to 12 steps, towards 0.12 eV/Å. Atoms tagged 0 stayed where the potentials put them, and those tagged 2 moved as one body. The undoped stacks' and crystalline oxides' values were calculated beforehand in the DFT code, with the same PAW files. A threshold shift is the vacuum step of a blank, which is the same stack with a layer of HfO₂, less this stack's. The blank's layer has as many cations as this one. What HSE06 adds to the blank is taken from a blank with eight. No cell was tested for whether bonds still join the silica to the hafnia.", "check_against_measurements": "At this dose the method failed its check. With La, Al and Y, mean shifts from the blank were 0.37 V off, where predicting no shift gives 0.29, though the three came out in the measured order. From the stack with no layer, which wasn't the check's zero, they were 0.20 V off. The measured values were interpolated or scaled from other doses, and the other elements and quantities are unchecked at this one. No measured shift was compared for Ca. No measured shift was compared for Ce.", "limits": "There is no silicon channel, gate metal or fixed charge, and the layer was put at the interface by hand. The potentials have no explicit long-range electrostatics. PET-MAD's energies favour large dipoles more than r²SCAN's do, so it probably exaggerates differences between layers. The slab's free faces can set its gap. The melt's height is fixed by an assumed volume for each oxide, which the added thickness mostly repeats.", "note": "This is one small glass. Its step scatters from glass to glass by 0.6 to 1.2 V, depending on the layer, so only the mean of many is a prediction. A state's shares are as the DFT code divides it among the atoms, and another division would give other shares.", "zero_of_the_shifts": "The blank only adds HfO₂ to HfO₂, which should shift nothing, yet its vacuum step lies 0.41 ± 0.05 V from that of the stack with no layer, for an unknown cause. So the zero of these shifts is unsure by about that much, and those from the blank were mostly more negative than the measured ones.", "threshold_shift_of_all_cells_V": {"mean": -0.842, "standard_error": 0.06, "cells": 122, "mean_from_the_stack_with_no_layer": -0.416}, "r2SCAN": {"vacuum_step_hafnia_less_silica_eV": 0.58, "slab_gap_eV": 0.734, "highest_filled_state_shares": {"O": 0.95, "Si": 0.0, "Hf": 0.05, "Ce": 0.0, "Ca": 0.0}, "lowest_empty_state_shares": {"O": 0.04, "Si": 0.0, "Hf": 0.0, "Ce": 0.96, "Ca": 0.0}, "threshold_shift_V": -2.518, "largest_force_left_eV_per_angstrom": 0.729, "dopants": {"Ca": {"effective_coordination_number": 5.26, "oxygen_bond_angstrom": 2.346, "share_of_its_oxygens_on_Si": 0.29, "share_of_its_oxygens_on_Hf": 0.64}, "Ce": {"effective_coordination_number": 5.26, "oxygen_bond_angstrom": 2.251, "share_of_its_oxygens_on_Si": 0.26, "share_of_its_oxygens_on_Hf": 0.67}}, "Si_O_Si_bridges": 44, "oxygens_on_one_Si": 8, "O_O_bonds": 0}, "structure_from_the_learned_potentials": {"cell_angstrom": [10.5, 10.5, 30.0], "elements": "O O Si O O O O Si O O O Si O O O Si O Si Si O O O O O O O Si O Si Si O O O Si O O Si O Si O Si O O O O Si O O Si O Si O O O O Si O O Si O O Si Si O O Si Si O Si Si O O O Hf O Hf O Hf Hf Hf Hf Hf O O O O O Hf O O O O O O O Hf O Hf O Hf O Hf O O Hf O Hf O Hf O O O Hf O O O O Hf O O O O O Hf O Hf Hf O O O Hf O Hf O O O O Hf O Hf O O O O O Ce O Ca O O Ca O O O O Ce O Ce O Ca O Ca O Ca O Ce O O O Ce Ce Ca O O", "tags": "011101100111100111110100110110010101000001100110000011000111101100001101111222121222221211121211222122211122121111222122121211211211111122222121111111111111111111111111111111", "positions_angstrom": [[8.967, 6.445, 8.1], [10.143, 9.677, 12.219], [2.098, 2.671, 11.486], [4.994, 6.984, 9.463], [9.405, 0.626, 7.987], [8.519, 2.438, 14.202], [9.33, 4.882, 10.23], [9.169, 3.607, 6.232], [5.308, 5.463, 5.273], [7.308, 10.394, 13.074], [0.695, 2.965, 14.659], [9.741, 3.476, 14.096], [2.922, 9.322, 9.567], [7.286, 8.563, 7.864], [1.901, 3.538, 7.514], [0.812, 0.156, 11.593], [7.972, 10.479, 10.354], [2.024, 4.356, 8.886], [9.262, 0.766, 9.636], [3.439, 7.466, 11.644], [4.008, 9.13, 7.353], [3.583, 4.787, 9.133], [6.119, 5.39, 7.705], [0.86, 5.498, 8.774], [5.607, 0.636, 11.283], [9.452, 7.181, 12.373], [3.455, 10.267, 8.349], [9.159, 2.274, 10.263], [2.553, 8.592, 10.97], [6.698, 5.622, 6.154], [3.082, 10.198, 5.191], [0.276, 0.296, 10.067], [2.336, 0.606, 7.525], [10.041, 8.226, 11.336], [7.866, 4.524, 5.806], [9.976, 3.861, 12.475], [9.377, 0.523, 6.36], [7.292, 7.122, 5.798], [1.704, 3.716, 5.911], [3.676, 7.601, 5.058], [1.979, 0.696, 5.93], [2.198, 9.889, 11.895], [6.18, 8.533, 11.465], [3.804, 6.419, 7.238], [4.608, 0.813, 8.871], [5.952, 4.036, 11.632], [5.43, 3.126, 10.331], [8.884, 2.026, 5.907], [8.414, 7.812, 8.775], [9.402, 3.874, 7.817], [4.685, 5.792, 8.429], [0.396, 0.261, 5.782], [1.548, 3.528, 10.202], [2.492, 3.738, 12.593], [2.661, 4.949, 5.348], [9.754, 5.168, 8.722], [0.123, 4.007, 5.549], [5.268, 3.496, 12.971], [6.856, 10.12, 11.568], [5.834, 5.727, 11.538], [7.53, 7.043, 9.925], [7.172, 8.71, 6.23], [9.017, 3.615, 11.175], [3.284, 1.756, 10.908], [8.358, 9.813, 5.861], [4.127, 9.036, 5.737], [3.829, 6.07, 5.655], [2.122, 2.226, 5.354], [6.118, 7.105, 10.616], [4.773, 1.612, 10.309], [5.762, 9.239, 5.564], [9.511, 8.482, 9.763], [0.365, 4.21, 21.221], [9.137, 3.422, 20.361], [1.778, 4.859, 16.247], [3.897, 9.398, 23.408], [0.396, 5.517, 24.888], [2.144, 1.562, 24.511], [5.68, 5.046, 20.531], [7.393, 4.154, 23.418], [8.021, 6.705, 19.117], [2.146, 6.814, 24.516], [9.136, 5.564, 22.936], [7.398, 7.962, 24.942], [9.133, 0.313, 22.924], [0.395, 7.96, 24.938], [4.16, 9.534, 21.339], [0.395, 4.151, 23.413], [7.224, 9.585, 21.194], [0.994, 1.653, 12.139], [4.504, 6.678, 19.977], [5.648, 8.284, 23.127], [7.072, 1.149, 16.22], [2.144, 5.563, 22.932], [0.817, 6.718, 18.178], [2.993, 7.276, 18.677], [7.393, 2.709, 24.94], [7.395, 9.4, 23.408], [9.142, 3.038, 23.124], [9.126, 9.954, 20.593], [9.144, 8.284, 23.124], [0.394, 9.399, 23.409], [7.39, 0.267, 24.882], [1.847, 7.942, 20.279], [7.149, 9.972, 17.336], [0.435, 9.709, 21.379], [9.141, 1.563, 24.51], [5.644, 3.037, 23.126], [2.252, 9.972, 20.498], [5.647, 5.566, 22.934], [9.534, 1.475, 20.363], [1.153, 0.044, 18.928], [2.303, 6.886, 15.669], [3.976, 4.209, 21.367], [3.897, 0.264, 24.881], [2.147, 3.034, 23.121], [0.396, 2.707, 24.933], [10.289, 1.351, 18.194], [5.642, 0.314, 22.922], [3.896, 7.958, 24.938], [7.38, 3.891, 21.198], [2.146, 8.284, 23.124], [6.759, 8.251, 18.566], [5.647, 6.813, 24.52], [10.403, 0.59, 16.436], [3.683, 9.758, 15.994], [5.643, 1.56, 24.511], [9.486, 5.285, 19.436], [6.581, 5.258, 18.652], [0.387, 0.266, 24.88], [5.56, 8.392, 20.304], [0.948, 3.04, 18.5], [0.562, 6.392, 20.265], [6.737, 6.766, 14.648], [8.412, 9.02, 15.985], [6.198, 0.616, 18.92], [7.392, 5.517, 24.898], [9.144, 6.814, 24.52], [3.892, 2.706, 24.94], [3.895, 4.15, 23.415], [2.142, 0.311, 22.928], [0.336, 7.303, 15.376], [3.895, 5.516, 24.89], [6.872, 6.787, 20.781], [8.822, 2.997, 18.326], [10.31, 4.89, 17.191], [2.231, 5.401, 19.633], [5.963, 6.772, 16.789], [3.209, 1.359, 20.425], [2.281, 8.632, 16.974], [4.803, 7.117, 13.398], [7.522, 3.725, 11.715], [5.255, 3.134, 19.572], [3.814, 1.071, 15.115], [1.085, 7.784, 10.938], [2.812, 3.539, 14.843], [9.419, 4.833, 14.961], [6.031, 1.948, 14.473], [8.592, 6.424, 17.106], [6.548, 3.002, 17.725], [3.411, 8.377, 14.65], [10.498, 8.838, 17.311], [9.51, 7.882, 19.977], [9.095, 0.302, 14.62], [8.873, 10.202, 18.568], [8.734, 7.072, 14.726], [5.268, 3.342, 15.733], [3.796, 6.458, 17.012], [3.991, 9.0, 18.976], [5.43, 1.341, 20.689], [2.361, 3.376, 20.217], [1.684, 5.854, 12.22], [5.49, 9.214, 16.407], [2.987, 5.766, 14.114]]}, "structure_after_r2SCAN": {"cell_angstrom": [10.5, 10.5, 30.0], "elements": "O O Si O O O O Si O O O Si O O O Si O Si Si O O O O O O O Si O Si Si O O O Si O O Si O Si O Si O O O O Si O O Si O Si O O O O Si O O Si O O Si Si O O Si Si O Si Si O O O Hf O Hf O Hf Hf Hf Hf Hf O O O O O Hf O O O O O O O Hf O Hf O Hf O Hf O O Hf O Hf O Hf O O O Hf O O O O Hf O O O O O Hf O Hf Hf O O O Hf O Hf O O O O Hf O Hf O O O O O Ce O Ca O O Ca O O O O Ce O Ce O Ca O Ca O Ca O Ce O O O Ce Ce Ca O O", "tags": "011101100111100111110100110110010101000001100110000011000111101100001101111222121222221211121211222122211122121111222122121211211211111122222121111111111111111111111111111111", "positions_angstrom": [[8.967, 6.445, 8.1], [10.197, 9.676, 12.151], [2.095, 2.724, 11.469], [5.012, 7.011, 9.42], [9.405, 0.626, 7.987], [8.723, 2.267, 14.004], [9.258, 4.875, 10.201], [9.169, 3.607, 6.232], [5.308, 5.463, 5.273], [7.345, 10.391, 13.002], [0.73, 3.255, 14.8], [9.804, 3.468, 14.046], [2.932, 9.348, 9.563], [7.286, 8.563, 7.864], [1.901, 3.538, 7.514], [0.87, 0.186, 11.553], [7.995, 10.463, 10.305], [2.018, 4.352, 8.888], [9.285, 0.784, 9.625], [3.544, 7.55, 11.648], [4.008, 9.13, 7.353], [3.579, 4.793, 9.135], [6.119, 5.39, 7.705], [0.86, 5.498, 8.774], [5.636, 0.652, 11.262], [9.472, 7.177, 12.187], [3.455, 10.267, 8.349], [9.148, 2.272, 10.285], [2.621, 8.624, 10.976], [6.698, 5.622, 6.154], [3.082, 10.198, 5.191], [0.315, 0.344, 10.04], [2.336, 0.606, 7.525], [10.116, 8.245, 11.222], [7.866, 4.524, 5.806], [10.024, 3.91, 12.435], [9.377, 0.523, 6.36], [7.292, 7.122, 5.798], [1.704, 3.716, 5.911], [3.676, 7.601, 5.058], [1.979, 0.696, 5.93], [2.244, 9.928, 11.887], [6.191, 8.544, 11.411], [3.804, 6.419, 7.238], [4.608, 0.813, 8.871], [5.957, 4.015, 11.587], [5.499, 3.12, 10.245], [8.884, 2.026, 5.907], [8.414, 7.812, 8.775], [9.402, 3.874, 7.817], [4.685, 5.792, 8.429], [0.396, 0.261, 5.782], [1.515, 3.449, 10.132], [2.451, 3.84, 12.529], [2.661, 4.949, 5.348], [9.754, 5.168, 8.722], [0.123, 4.007, 5.549], [5.195, 3.382, 12.848], [6.876, 10.115, 11.5], [5.857, 5.696, 11.46], [7.556, 7.069, 9.935], [7.172, 8.71, 6.23], [9.007, 3.626, 11.184], [3.323, 1.816, 10.94], [8.358, 9.813, 5.861], [4.127, 9.036, 5.737], [3.829, 6.07, 5.655], [2.122, 2.226, 5.354], [6.122, 7.094, 10.576], [4.788, 1.635, 10.292], [5.762, 9.239, 5.564], [9.568, 8.507, 9.674], [0.9, 4.196, 20.828], [9.667, 3.428, 19.986], [2.383, 4.813, 16.04], [4.479, 9.39, 22.999], [0.977, 5.508, 24.479], [2.726, 1.553, 24.103], [6.247, 5.114, 20.157], [7.974, 4.146, 23.009], [8.584, 6.705, 18.765], [2.727, 6.805, 24.107], [9.717, 5.556, 22.528], [7.979, 7.953, 24.534], [9.715, 0.305, 22.516], [0.977, 7.951, 24.53], [4.709, 9.566, 20.896], [0.976, 4.142, 23.005], [7.844, 9.53, 20.851], [1.024, 1.67, 12.156], [5.104, 6.774, 19.573], [6.23, 8.275, 22.719], [7.392, 1.176, 16.068], [2.726, 5.555, 22.524], [1.368, 6.541, 17.799], [3.504, 7.223, 18.391], [7.974, 2.7, 24.532], [7.976, 9.391, 23.0], [9.723, 3.029, 22.716], [9.706, 9.974, 20.236], [9.726, 8.275, 22.716], [0.976, 9.39, 23.001], [7.971, 0.258, 24.474], [2.33, 7.924, 19.911], [7.582, 9.94, 17.046], [1.012, 9.737, 20.976], [9.722, 1.555, 24.102], [6.225, 3.029, 22.718], [2.798, 9.958, 20.05], [6.228, 5.557, 22.526], [10.043, 1.491, 19.953], [1.666, 0.127, 18.561], [2.672, 6.894, 15.473], [4.61, 4.083, 20.912], [4.478, 0.256, 24.472], [2.728, 3.026, 22.713], [0.977, 2.699, 24.525], [10.787, 1.32, 17.78], [6.224, 0.306, 22.514], [4.477, 7.95, 24.53], [7.95, 3.98, 20.821], [2.727, 8.276, 22.715], [7.303, 8.173, 18.144], [6.228, 6.804, 24.112], [10.845, 0.475, 16.064], [4.079, 9.683, 16.132], [6.224, 1.551, 24.102], [9.994, 5.254, 19.065], [7.112, 5.306, 18.265], [0.968, 0.258, 24.472], [6.19, 8.537, 19.876], [1.442, 3.05, 18.113], [1.08, 6.343, 19.871], [7.023, 6.773, 14.395], [8.811, 8.986, 15.673], [6.6, 0.128, 18.826], [7.973, 5.509, 24.49], [9.725, 6.806, 24.112], [4.473, 2.698, 24.532], [4.477, 4.142, 23.006], [2.724, 0.303, 22.52], [0.823, 6.87, 14.624], [4.476, 5.508, 24.481], [7.441, 6.844, 20.407], [9.357, 3.024, 17.894], [10.784, 4.718, 16.784], [2.809, 5.386, 19.364], [6.384, 6.766, 16.533], [3.74, 1.374, 19.996], [2.492, 8.513, 16.768], [5.096, 7.37, 13.312], [7.523, 3.697, 11.78], [6.036, 3.029, 19.153], [4.319, 0.932, 15.106], [1.163, 7.81, 10.909], [3.414, 3.697, 14.615], [9.196, 4.714, 14.93], [6.28, 1.72, 14.284], [9.254, 6.55, 16.801], [7.138, 3.255, 17.217], [3.74, 8.45, 14.614], [10.782, 8.679, 17.103], [10.096, 7.909, 19.518], [9.475, 0.209, 14.331], [9.339, 10.235, 18.216], [9.018, 6.993, 14.476], [5.545, 3.356, 15.469], [4.275, 6.477, 16.697], [4.338, 9.092, 18.421], [5.912, 1.349, 20.366], [2.831, 3.355, 19.888], [1.74, 6.028, 12.436], [5.954, 9.184, 16.08], [3.519, 5.791, 13.931]]}, "run_times": ["melt and quench of 2 cells with the learned potential PET-MAD, 64 runs (174 atoms): 2,897 to 6,172 s each on 4 vCPUs (AMD EPYC, Intel Xeon).", "r²SCAN relaxation, 128 runs (174 atoms): 492 to 6,508 s each on 16 vCPUs (AMD EPYC, Intel Xeon).", "HSE06 single point, 3 runs (174 atoms): 1,021 to 1,399 s each on 16 vCPUs (Intel Xeon)."]}